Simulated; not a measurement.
{"formula": "PbTcF6", "space_group": "C2/m", "property": "a calculation that gave no result", "of": {"calculation": "magnetocrystalline anisotropy", "settings": {"functional": "r2SCAN", "self-consistent": false}}, "method": {"name": "magnetocrystalline anisotropy, for the crystal as relaxed in r²SCAN", "program": "dft"}, "notes": ["The remaining notes are on the crystal's structure and ground state.", "With spin–orbit coupling a gap in r²SCAN is usually too narrow, so it needn't be nearer the real one than the gap without.", "r²SCAN can choose the wrong magnetic order, or give one to a crystal that really has none."], "caution": "The crystal's structure or ground state is in some doubt; see the notes after the results.", "structure": {"cell": {"a": 9.702, "b": 6.224, "c": 5.819, "beta": 122.89}, "sites": [["Pb", "2a", 0, 0, 0], ["Tc", "2d", 0, 0.5, 0.5], ["F", "4i", 0.278, 0, 0.4206], ["F", "8j", 0.0644, 0.28, 0.7769]], "relaxed_in": "r²SCAN", "starting_structure": "a calculated one from the Alexandria database"}, "ground_state": {"method": "r²SCAN", "program": "dft", "energy_above_hull_meV_per_atom": 0, "magnetic_order": "antiferromagnetic"}, "notes_on_the_results": {"notes": ["The anisotropy is not settled, since second variation couldn't be solved, and self-consistent runs alone aren't made for an order of so low a symmetry. The finest k-mesh has 36 points, with a smearing of 0.05 eV.", "The remaining notes are on the crystal's structure and ground state.", "Without a U, the gap in r²SCAN of a compound with moments on an open d shell can be several times too narrow."]}, "run_times": {"this_calculation": ["r²SCAN single point with force-theorem magnetic anisotropy, stopped by an error (16 atoms, 36 k-points, spin-polarised): 40 s on 16 vCPUs (Intel Xeon).", "r²SCAN single point (16 atoms, 36 k-points, spin-polarised): 41 s on 4 vCPUs (Intel Xeon).", "pymatgen, Ewald sums of magnetic dipoles: 1 s on 4 vCPUs (Intel Xeon).", "Together these used 13 vCPU-minutes."]}}